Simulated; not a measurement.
{"formula": "RhGeTe3", "space_group": "R-3", "property": "point defect", "of": {"defect": "Sb on Te's site"}, "method": {"name": "r²SCAN+rVV10 supercell at one k-point, searched from several starting structures in PBEsol, corrected for its size, and set against HSE06's band edges", "program": "VASP 6.6.1, with our DFT code for the band edges and the permittivity, and pydefect 0.10.1 for the correction", "known_error": "Twenty-four acceptors' levels were 0.26 eV from measured ones on average, and mostly too deep; formation energies were 0.5 eV off for Schottky and Frenkel pairs, nearly all in halides, and a like calculation of neutral oxygen vacancies was 0.8 eV off."}, "notes": ["Charges from +1 to −1 were calculated, in a supercell of 50 atoms whose images lie 10.3 Å apart. There, at one mean-value k-point, away from Γ, VASP relaxed eight defect structures with PBEsol, and then, with r²SCAN+rVV10, the best at each charge that the defect held. A relaxation stops, often at its first step in the second functional, once it is predicted to gain under 4 meV more in the first or 8 meV in the second, and that gain is counted. One that runs out of steps may have up to 50 meV left. The size correction (after Kumagai and Oba) uses a static permittivity of 12 to 21 by axis.", "This method has missed carriers that trap themselves on low-spin Co in its oxides, so it may miss one on Rh here, and a level near a band edge may in truth be deeper.", "The remaining notes are on the crystal's structure and ground state.", "With spin–orbit coupling a gap in r²SCAN+rVV10 is usually too narrow, so it needn't be nearer the real one than the gap without."], "caution": "Some of these results are doubtful; see the notes after them.", "structure": {"cell": {"a": 6.815, "c": 19.986}, "sites": [["Rh", "6c", 0, 0, 0.1652], ["Ge", "6c", 0, 0, 0.4403], ["Te", "18f", 0.0042, 0.3801, 0.4192]], "relaxed_in": "r²SCAN+rVV10", "starting_structure": "a calculated one from the Alexandria database"}, "values": {"host_band_gap_eV": 0.6, "stable_charges": [0, -1], "transition_levels": [{"charges": "0/-1", "above_valence_band_eV": 0.08, "below_conduction_band_eV": 0.52, "kind": "probably a shallow acceptor"}], "formation_energy_with_fermi_level_at_valence_band_top_eV": {"0": 1.22, "-1": 1.3}, "formation_energy_with_fermi_level_in_mid_gap_eV": 1.0, "growth_for_these_energies": {"favours_the_defect": "most", "chemical_potentials_from_elements_at_0_K_eV": {"Sb": -0.39, "Te": 0.0}, "in_equilibrium_with": ["the phases into which the crystal would decompose, in its place", "solid GeTe from Alexandria", "solid Rh₃Te₈ from the Materials Project", "solid Rh₂Ge₃Te₃ from our own calculations", "solid GeSbTe₃ (structure by analogy)"]}, "unpaired_electrons": {"0": 1, "-1": 0}}, "ground_state": {"method": "r²SCAN+rVV10", "program": "our DFT code", "energy_above_hull_meV_per_atom": 26, "magnetic_order": "none"}, "notes_on_the_results": {"notes": ["Aligned by the mean electrostatic potential, HSE06's valence-band top lies 0.14 eV below r²SCAN+rVV10's, and its conduction-band bottom 0.16 eV above r²SCAN+rVV10's, whose gap is 0.30 eV with the supercell's settings. These values leave out spin–orbit coupling, which narrows the ground state's gap by 0.20 eV. Unless it is said below, a deep level stays put while those edges move, so its depth changes by that edge's shift.", "At a charge of 0 the hole has a wide orbital made of the band's own states, so that hole's energy is counted from the valence-band top, and moves with it from r²SCAN to HSE06.", "At a charge of −1, it has 2 Rh at 2.66 Å and 1 Ge at 2.67 Å, where Te had 1 Ge at 2.61 Å and 2 Rh at 2.68 Å. At a charge of 0, with one unpaired electron, it has 2 Rh at 2.62 to 2.67 Å and 1 Ge at 2.66 Å, where Te had 1 Ge at 2.61 Å and 2 Rh at 2.68 Å.", "These energies put the crystal 26 meV per atom above its competing phases of other formulas, which is within the functional's error, so it is taken as level with them, which narrows the chemical potentials' range or fixes them.", "With the Fermi level at the valence-band top, the formation energy is 1.27 eV at a charge of +1. By these runs that charge is never stable, and in a larger cell the defect may not keep it.", "The level (0/−1) is probably shallow, since nearly all of its depth is the correction for the cell's size. Only the nearest neighbours are listed, so longer bonds may be left out.", "The remaining notes are on the crystal's structure and ground state.", "In r²SCAN+rVV10, a gap as narrow as this crystal's is often half the real one, or less."]}, "run_times": {"this_property": ["Our DFT code, r²SCAN single point, 2 runs (10 atoms): 9 s (50 k-points) and 17 s (196 k-points) on 4 vCPUs (AMD EPYC).", "Our DFT code, r²SCAN single point with band energies (10 atoms, 98 k-points, bands at 91 k-points): 9 s on 16 vCPUs (AMD EPYC).", "Our DFT code, r²SCAN single point with band energies, 4 runs (10 atoms, 98 k-points): from 13 s (bands at 15 k-points) to 21 s (bands at 45 k-points) on 4 vCPUs (AMD EPYC), summing to 65 s.", "Our DFT code, HSE06 single point with band energies (10 atoms, 4×4×4 k-mesh, bands at 3 k-points): 2.5 min on 16 vCPUs (Intel Xeon).", "Our DFT code, HSE06 single point (10 atoms, 4×4×4 k-mesh): 84 s on 16 vCPUs (Intel Xeon).", "Our DFT code, r²SCAN single point with band energies (10 atoms, 81 k-points, bands at 4 k-points): 15 s on 4 vCPUs (Intel Xeon).", "Our DFT code, r²SCAN DFPT Γ-point phonons, permittivity and Born charges with their ground state (10 atoms, 196 k-points, further k-points of its own for the field's response): 5.4 min on 16 vCPUs (Intel Xeon).", "pydefect, finite-size charge corrections, 8 runs: 2 to 3 s each on 4 vCPUs (AMD EPYC), summing to 18 s.", "Its runs, timed or not, include those on the perfect crystal, and any on an element, but not those behind its hull of competing phases."]}}